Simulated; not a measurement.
{"step": "Mo(NH3)I* → Mo(NH3)* + I*", "face": "β-Mo₂N(001)", "about": "Part of a network of reactions for the thermal atomic layer deposition of Mo2N on itself. The slab was cut from the crystal at rev-vdW-DF2's lattice (a = 4.244, c = 7.987 Å), and is 10.3 Å thick, with its lowest 67% of atoms held and Mo and N outermost. In rev-vdW-DF2 it had the lowest surface energy of 12 endings with the film's own formula, of 8 low-index faces that aren't polar, each in its smallest cell. In rev-vdW-DF2's tests of this slab with Cl, CO and an adatom, a finer k-mesh than the energies' moved an energy of adsorption by up to 0.03 eV (1.3%), a wider cell (where the site was the same) by 0.01 eV (0.4%), and more held layers by 0.01 eV (0.6%), where the percentages are of those energies' mean size. In rev-vdW-DF2 3.5% of the bulk crystal's phonon modes are imaginary, down to 125i cm⁻¹, so it may distort, though this slab didn't. By that functional's static energies this ending would take up more N wherever the film is stable, so a lone fragment here binds to a face that would probably be partly covered. Vibrations are taken on a rigid slab, so by the reduced mass the stretch of a bond to one of its N, other than H's, can be a quarter or more too low. The film is taken to be this form of the crystal, though it may grow in another, or be amorphous.", "method": "Plane-wave PAW DFT in our DFT code. rev-vdW-DF2 made the structures and vibrations, from starts that learned potentials proposed, and r²SCAN+rVV10, optB88-vdW and RPBE are single points on those structures. optB88-vdW is close kin to rev-vdW-DF2, so their agreement shows little, and RPBE has no dispersion, so it binds large fragments too weakly. A star marks what is adsorbed. Each fragment is alone in its cell on a clean face, where a film that grows is crowded and rough. Energies are electronic, with no zero-point energy unless they say so. The slab is Mo72N36, with its lowest 72 atoms held, in a cell of 1.08 nm² by 27.5 Å, with a dipole correction. Its k-mesh is 2×2 shifted for structures and 3×3 shifted for energies, which are extrapolated from a Gaussian smearing of 0.2 eV. Each energy had a search for lower electronic states. rev-vdW-DF2's also tested for a magnet, and the other methods have spin only where it found one. Wavenumbers are with the slab held still, so by the reduced mass the stretch of a bond to one of its atoms is too low, by up to about half where that atom is much the lighter. Reactants and products are each at their lowest found, and apart, from runs that aren't among those timed here. Atoms count as bonded within 1.22 times the sum of their covalent radii plus 0.1 Å, and hollows of different stacking aren't told apart.", "search": "The learned potential PET-MAD began 18 scans and 40 guesses with the bonds half made, and refined the lowest, which it also tried at 24 other places. Another learned potential climbed from 32 copies of the lowest tops. DFT tried 3 of the lowest paths, and a lower one may exist. Moves between sites and conformers are taken to be faster than the step. One calculator jumped between all these structures, which is the likely cause of any warning on its trajectory's energy.", "known_errors": ["Against 15 barriers of small molecules on Ru, Rh, Ir and NiAl, derived from measurements (three are those of functionals that match molecular beams, one of them RPBE), the mean absolute error was 0.41 eV (46% of the mean size) in rev-vdW-DF2, 0.50 (55%) in r²SCAN+rVV10, 0.35 (39%) in optB88-vdW and 0.16 (18%) in RPBE. On average rev-vdW-DF2 put the 7 from the gas 0.56 eV (77%) too low, the 5 splittings on the surface 0.29 eV (31%) too low and the 3 recombinations 0.28 eV (22%) too high. In rev-vdW-DF2, 29 differences between them of over 0.2 eV (0.87 on average) were 58% off, and 86% had the right sign. So rev-vdW-DF2 missed our pass mark (0.2 eV and 25%, with differences under 50% off and 85% right in sign). RPBE met it. Trends between faces are barely tested. No measured case had a halogen, a precursor or a large ligand, or was on Mo or a silicide.", "In all 26 whole reactions that were checked against tabulated enthalpies (of metal halides, carbonyls and RuO₄), all four methods put the way from the gaseous precursor to the film too far uphill, by a mean 1.6 to 1.9 eV a molecule (47% to 57% of the mean size). Their spread doesn't show this error, and how it's shared among the steps is unknown.", "A random 162 steps were searched again on PET-MAD alone, about three times as hard and from another seed. In rev-vdW-DF2 its top was over 0.1 eV lower (about 14% of a typical barrier) in 24, and that much higher in 11. Only 10 of the lower ones were converged saddles that lead to the products, and those were at most 0.5 eV lower.", "As a test of the program alone, VASP made r²SCAN+rVV10 single points on the same structures for 1099 steps of smaller fragments without spin. Its barriers differed from our DFT code's by a mean 0.004 eV (0.6% of their mean size), and by at most 0.03."], "outcome": "The top is a saddle that was converged on DFT's forces, with a negative curvature along its mode. DFT relaxations from its two sides gave the structures before and after it. Those could stop at 0.05 eV/Å, so either may be a shelf and no true minimum.", "top_above_the_reactants_eV": {"rev-vdW-DF2": 0.03, "r²SCAN+rVV10": 0.01, "optB88-vdW": -0.01, "RPBE": 0.04, "range": "0.05 eV, of values near zero (0.04 eV without RPBE)"}, "reaction_energy_eV": {"rev-vdW-DF2": -0.23, "r²SCAN+rVV10": -0.11, "optB88-vdW": -0.19, "RPBE": -0.04, "range": "0.19 eV, 133% of their mean size (0.12 eV without RPBE)", "signs": "agree"}, "rates": {"about": "By transition-state theory, at kT/h over the highest in free energy of the top and the two sides, with no tunnelling, diffusion or count of equivalent paths. Where two fragments meet, a constant is per site, and is to be multiplied by both coverages. The adsorbate's atoms vibrate harmonically on a rigid slab, with imaginary modes and those under 50 cm⁻¹ raised to that, which understates the entropy of what is loosely bound.", "°C": [200, 300, 400], "forward": {"rev-vdW-DF2_zero_point_change_to_the_top_eV": 0.0, "rev-vdW-DF2_prefactor_over_the_top_at_300_°C_per_s": "1.1e+12", "log10_rate_constant_per_s": {"rev-vdW-DF2": [11.8, 11.8, 11.9], "r²SCAN+rVV10": [11.9, 11.9, 11.9], "optB88-vdW": [12.1, 12.1, 12.1], "RPBE": [11.6, 11.7, 11.8], "range": [0.5, 0.4, 0.3], "range_without_RPBE": [0.3, 0.3, 0.2]}}, "backward": {"rev-vdW-DF2_zero_point_change_to_the_top_eV": 0.01, "rev-vdW-DF2_prefactor_over_the_top_at_300_°C_per_s": "3.7e+11", "log10_rate_constant_per_s": {"rev-vdW-DF2": [8.7, 9.2, 9.6], "r²SCAN+rVV10": [10.2, 10.4, 10.6], "optB88-vdW": [9.5, 9.9, 10.1], "RPBE": [10.6, 10.8, 10.9], "range": [1.9, 1.6, 1.3], "range_without_RPBE": [1.5, 1.2, 1.0]}}}, "in_rev-vdW-DF2": {"apart": {"Mo(NH3)I*": "Mo to 5 Mo; I to 1 Mo", "Mo(NH3)*": "Mo to 5 Mo", "I*": "I to 4 Mo"}, "along_the_path": {"before": {"eV_against_the_top_on_the_structures_mesh": -0.01, "parting_Mo1–I2_Å": 2.94, "bonded": "Mo to 5 Mo; I to 1 Mo"}, "top": {"eV_against_the_top_on_the_structures_mesh": 0.0, "parting_Mo1–I2_Å": 3.19, "bonded": "Mo to 5 Mo; I to 1 Mo"}, "after": {"eV_against_the_top_on_the_structures_mesh": -0.26, "parting_Mo1–I2_Å": 4.29, "bonded": "Mo to 5 Mo; I to 4 Mo"}}, "at_the_top": {"bonds_to_the_slab_Å": {"Mo1–Mo(s)": [2.3, 2.6, 2.65, 2.87, 3.37], "I2–Mo(s)": [2.81]}, "own_bonds_Å": {"Mo1–I2": 3.19, "Mo1–N3": 2.25, "N3–H4": 1.02, "N3–H5": 1.02, "N3–H6": 1.02}, "bader_charge_e": -0.13, "bader_charges_e": {"Mo1": 0.3, "I2": -0.51, "N3": -1.07, "H4": 0.39, "H5": 0.38, "H6": 0.39}, "work_function_eV": {"clean": 4.15, "with_it": 3.37}, "d_band_centre_of_the_bonded_atoms_when_clean_eV": -0.33, "largest_move_of_a_slab_atom_Å": 0.22, "wavenumbers_cm-1": "26i 36 57 84 105 112 131 138 193 371 542 569 1160 1581 1587 3331 3437 3443", "structure_Å": "Mo1 0.00 0.00 1.29; I2 -2.08 2.13 2.43; N3 -0.18 -0.85 3.37; H4 -1.17 -1.03 3.57; H5 0.19 -0.24 4.11; H6 0.33 -1.74 3.41; Mo(s) 0.26 0.25 -2.06; Mo(s) -1.24 -1.25 -0.19; Mo(s) 1.73 1.69 -0.26; Mo(s) -1.23 1.78 -0.23; Mo(s) 1.73 -1.24 -0.21"}}, "run_times": ["a search for a fragment's poses with the learned potential PET-MAD (114 atoms): 667 s on 16 vCPUs (AMD EPYC).", "a search for a step's saddles with the learned potential PET-MAD (114 atoms): 1,185 s on 16 vCPUs (AMD EPYC).", "rev-vdW-DF2 search for a saddle and its ends in our DFT code, with the learned potential PET-MAD choosing the steps, 2 runs (114 atoms): 1,606 to 1,619 s each on 16 vCPUs (AMD EPYC, Intel Xeon).", "rev-vdW-DF2 relaxation of a slab in our DFT code (108 atoms): 56 s on 16 vCPUs (AMD EPYC).", "rev-vdW-DF2 single point on a slab in our DFT code, with a search for lower electronic states, 3 runs (108 to 114 atoms): 31 to 1,487 s each on 16 vCPUs (AMD EPYC, Intel Xeon).", "r²SCAN+rVV10 single point on a slab in our DFT code, with a search for lower electronic states, 2 runs (108 to 114 atoms): 227 to 324 s each on 16 vCPUs (AMD EPYC).", "optB88-vdW single point on a slab in our DFT code, with a search for lower electronic states, 2 runs (108 to 114 atoms): 95 to 109 s each on 16 vCPUs (AMD EPYC, Intel Xeon).", "RPBE single point on a slab in our DFT code, with a search for lower electronic states, 2 runs (108 to 114 atoms): 122 s each on 16 vCPUs (AMD EPYC, Intel Xeon).", "searches for saddles and their ends with a learned potential, and not DFT (114 atoms): 25 s on one shared H100.", "rev-vdW-DF2 force constants of an adsorbate by finite differences in our DFT code (114 atoms): 1,385 s on 16 vCPUs (Intel Xeon)."]}